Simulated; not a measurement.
{"formula": "CoFeN2", "space_group": "R3m", "property": "magnetic moments under pressure", "method": {"name": "r²SCAN, from cells of slightly less and more volume with the shape and atoms relaxed, at 0 K", "program": "dft", "known_error": "In our tests of r²SCAN on three strongly magnetic metals, the net moment's fall with pressure was within 12% of the measured one in two of them, but three times too small in YFe₂, and in 29 crystals whose d ln m/d ln V was 1 or more, another meta-GGA found no magnetic order in half, and typically differed by a factor of two in the rest."}, "notes": ["The remaining notes are on the crystal's structure and ground state.", "r²SCAN can give a metal moments that are too large, or that the real one lacks, and can choose the wrong order."], "caution": "The crystal's structure or ground state is in some doubt; see the notes after the results.", "structure": {"cell": {"a": 3.073, "c": 15.015}, "sites": [["Co", "3a", 0, 0, 0], ["Fe", "3a", 0, 0, 0.4977], ["N", "3a", 0, 0, 0.3734], ["N", "3a", 0, 0, 0.8742]], "relaxed_in": "r²SCAN", "starting_structure": "a guess, made by putting other elements into another crystal's structure, and relaxing or resizing it with learned potentials"}, "values": {"log_moment_slope_with_log_volume": 2.08, "hydrostatic_bulk_modulus_GPa": 135}, "ground_state": {"method": "r²SCAN", "program": "dft", "energy_above_hull_meV_per_atom": 139, "magnetic_order": "antiferromagnetic"}, "notes_on_the_results": {"notes": ["With 2% less and more volume (steps of 0.02 in ln V), and the shape and atoms relaxed, in the same magnetic order, the pressure changes by +2.69 and −2.70 GPa, which is a bulk modulus of 135 GPa. Each 1% of volume changes a by 0.34% and c by 0.31%.", "The integral of the spin density's size, which is 1.29 μB per atom, changes by −4.49% when squeezed and by +3.84% when stretched, so d ln m/d ln V is 2.08.", "The remaining notes are on the crystal's structure and ground state.", "In its magnetic order, a distortion strains the crystal by up to 2.3% and shifts atoms by up to 0.02 Å, which is averaged out in the structure that is given."]}, "run_times": {"this_property": ["r²SCAN relaxation in a fixed cell, 7 runs (8 atoms, 1,008 k-points, spin-polarised): from 19 s (1 step) to 42 s (4 steps) on 16 vCPUs, summing to 3.3 min."]}}